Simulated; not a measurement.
{"formula": "GeF4", "space_group": "I4/mmm", "property": "refractive index and optical absorption", "method": {"name": "r²SCAN+rVV10 by independent particles, moved to HSE06's gap, without excitons, local fields, phonons or spin–orbit coupling", "program": "dft", "known_error": "In our tests on 54 crystals with direct gaps over 1.2 eV, it missed the refractive index measured below the gap by 3% on average, while Abbe numbers were about a quarter too high, and absorption near the edge was often only half the measured."}, "notes": ["Local fields would lower the index and the absorption most for light polarised perpendicular to its layers. In our tests on four layered semiconductors, that index less the one within the layers was 0.2 to 0.6 too high, so a large birefringence may be half the real one, and a small one many times too small or of the wrong sign.", "The onsets rest on HSE06's gap, which is too narrow in such halides, and leave out excitons, which lower a real edge and so take back part of that error. In our tests on five, that gap lay from 1.5 eV under the measured edge of absorption to 0.3 above it.", "The remaining notes are on the crystal's structure and ground state.", "The gap of a halide in r²SCAN+rVV10 is typically 25 to 35% too narrow, by our tests."], "values": {"refractive_index_at_long_wavelengths": 1.49, "electronic_permittivity": 2.23, "refractive_index_at_589_nm": 1.5, "refractive_index_at_589_nm_by_polarisation": {"across c": 1.49, "along c": 1.53}, "birefringence_at_long_wavelengths": 0.045, "birefringence_at_589_nm": 0.046, "abbe_number": 84, "onset_of_direct_absorption_at_1_per_μm_eV": 6.7, "onset_above_band_gap_eV": 0.26, "onset_of_direct_absorption_at_10_per_μm_eV": 7.82, "direct_absorption_at_589_nm_per_μm": 0, "efficiency_of_an_ideal_solar_cell_0.5_μm_thick_by_direct_absorption_percent": 0.0}, "structure": {"cell": {"a": 3.763, "c": 7.856}, "sites": [["Ge", "2a", 0, 0, 0], ["F", "4c", 0, 0.5, 0], ["F", "4e", 0, 0, 0.2158]], "relaxed_in": "r²SCAN+rVV10", "starting_structure": "a calculated one from the Alexandria database"}, "ground_state": {"method": "r²SCAN+rVV10", "program": "dft", "energy_above_hull_meV_per_atom": 18, "magnetic_order": "none"}, "notes_on_the_results": {"notes": ["Every transition is moved up by 1.54 eV, which makes the least direct gap 6.68 eV, as in HSE06. The band gap in HSE06 is 6.44 eV, and without phonons nothing is absorbed between the two.", "The transition across r²SCAN+rVV10's least direct gap, at Γ, is allowed: its Kane energy 2|p|²/m is 1.89 eV, as a mean over polarisations (2.8 across c and 0.00 along c). That is summed over the 2 transitions within about 0.03 eV of the lowest.", "Some polarisation reaches 1 per μm at 6.69 eV, and at 7.32 eV all of them do, a spread of 0.64 eV. By axis, it is first reached at 6.69 eV across c and 7.32 eV along c.", "Up to 14 eV, the mean ε₂, smoothed by 0.1 eV, has a peak of 1.3 at 10.9 eV.", "The remaining notes are on the crystal's structure and ground state.", "The crystal lies 18 meV per atom above another structure of this formula, one from our own calculations in space group Cmce."]}, "run_times": {"this_property": ["HSE06 single point with band energies (5 atoms, 5×5×5 k-mesh, bands at 4 k-points): 8 s on 16 vCPUs (Intel Xeon).", "r²SCAN+rVV10 single point with independent-particle optics (5 atoms, 288 k-points, 144-point k-mesh for the optics, 35 bands, k·p interpolation between the k-points): 17 s on 4 vCPUs (Intel Xeon).", "r²SCAN+rVV10 single point with independent-particle optics (5 atoms, 288 k-points, 1 k-point for the optics, 10 empty bands): 6 s on 4 vCPUs (Intel Xeon).", "Together these used 3.7 vCPU-minutes."]}}